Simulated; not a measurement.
{"formula": "BiCu3Se3", "space_group": "R-3", "property": "relaxed structure and formation energy", "method": {"name": "r²SCAN", "program": "dft", "known_error": "On compounds other than oxides and halides in our tests, it missed measured formation enthalpies by 0.06 eV per atom and volumes by 1.6% on average. Its competing phases and elements may have used any of our builds. Put on one zero, their energies agreed within 0.13 meV per atom in nine of ten, but about one magnetic run in fifty ended in another state."}, "notes": ["The values with spin–orbit coupling rest on a further run, with no atom moved. All the others leave it out. In our tests on four compounds of Pb, formation energies lay 0.12 eV per atom below measured enthalpies on average without the coupling, and 0.03 below with it.", "The hull is built from a list of measured and predicted phases of these elements, in the same method. Most of those were relaxed by a learned potential and then loosely by DFT, which in a few left the potential's cell as it was.", "In our tests the cohesive energies of 22 transition metals missed by 0.4 eV per atom on average, and a compound carries its elements' errors in proportion.", "Without spin–orbit coupling, which lowers free atoms of Tl, Pb, Bi and Po, the cohesive energy is too high.", "The formation energy is relative to rhombohedral Bi, fcc Cu and trigonal Se.", "Its two gaps alone don't show whether spin–orbit coupling has inverted the bands.", "r²SCAN puts Cu's and Ag's filled d levels too high, so such a compound's gap is typically 0.6 to 1.1 eV too narrow, and can close.", "With spin–orbit coupling a gap in r²SCAN is usually too narrow, unless the bands are inverted, so it needn't be nearer the real one than the gap without."], "structure": {"cell": {"a": 7.018, "c": 20.697}, "sites": [["Bi", "6c", 0, 0, 0.1538], ["Cu", "18f", 0.0098, 0.2996, 0.9612], ["Se", "18f", 0.0052, 0.3554, 0.0803]], "relaxed_in": "r²SCAN", "before_relaxation": {"source": "a calculated one from the Alexandria database", "space_group": "R-3", "cell": {"a": 7.082, "c": 20.808}, "sites": [["Bi", "6c", 0, 0, 0.1529], ["Cu", "18f", 0.0093, 0.2943, 0.9598], ["Se", "18f", 0.0051, 0.3584, 0.08]]}}, "values": {"formation_energy_eV_per_atom": -0.19, "energy_above_hull_meV_per_atom": 67, "cohesive_energy_eV_per_atom": 3.27, "band_gap_eV": 0.82, "gap_is_direct": false, "least_direct_gap_eV": 0.89, "density_g_per_cm3": 7.18, "volume_Å3_per_atom": 21.02, "magnetic_order": "none", "formation_energy_with_spin_orbit_eV_per_atom": -0.16, "band_gap_with_spin_orbit_eV": 0.34, "least_direct_gap_with_spin_orbit_eV": 0.39, "dimensions_of_bonding": 3, "is_polar": false, "nearest_neighbours_Å": {"Cu–Se": 2.43, "Bi–Se": 2.91}, "neighbours": {"Bi": "6 Se (3 at 2.91 and 3 at 3.08 Å) and 3 Cu at 3.15 Å [BiSe₆ octahedron, angles 81 to 95°]", "Cu": "4 Se at 2.43 to 2.62 Å, 2 Cu at 2.62 Å and 1 Bi at 3.15 Å [CuSe₄, with angles of 99 to 122°]", "Se": "4 Cu at 2.43 to 2.62 Å and 2 Bi at 2.91 and 3.08 Å"}, "lowest_mixture_of_other_formulas": [{"formula": "Cu3Se2", "space_group": "P-42_1m", "share_of_atoms": 0.536, "formation_energy_eV_per_atom": -0.191, "structure_is_from": "the Materials Project"}, {"formula": "Bi2Se3", "space_group": "R-3m", "share_of_atoms": 0.357, "formation_energy_eV_per_atom": -0.431, "structure_is_from": "the Materials Project"}, {"formula": "Cu", "share_of_atoms": 0.107}], "energy_above_that_mixture_meV_per_atom": 67}, "measured": ["Measured on Cu3BiSe3 (phase not stated): formation enthalpy -155.9 kJ/mol (298 K, EMF).", "Measured on Cu3BiSe3 (phase not stated): formation enthalpy -0.2308 eV/atom (298 K, EMF)."], "notes_on_the_results": {"notes": ["DFT reaches this structure both by itself and after a learned potential has taken the relaxation's first steps. No distortion of lower symmetry was looked for, except any that an order of spins or orbitals brings, so the crystal may be unstable against one.", "Through its 6 Se, Bi shares edges with 3 Bi and 6 Cu, and corners with 12 Cu. Through its 4 Se, Cu shares edges with 2 Bi and 3 Cu, and corners with 4 Bi and 6 Cu (Cu–Se–Cu 94 to 119°).", "Another structure of this formula, one built by analogy in space group P2_12_12_1, lies 17 meV per atom below the crystal. That structure has a formation energy of −0.207 eV per atom and 21.5 Å³ per atom, and is listed with 28 atoms in its primitive cell. On its own mesh of k-points, that structure's gap is 0.7 eV in r²SCAN (a full calculation, which looks between those k-points, may find it up to 1 eV narrower, or closed).", "No moments survive from a start with parallel spins.", "The band gap is indirect, from a point near k = (0.2, −0.18, 0.99) to a point near k = (0, 0, 0.78). At their nearest, the two edges' k-points lie 0.20 Å⁻¹ apart. The least direct gap lies at a point near k = (0, 0, 0.84). Here k is in the reciprocal axes of the conventional cell."]}, "run_times": {"relaxation_and_ground_state": ["The learned potential PET-MAD, first guess at the structure, which DFT may not use (14 atoms): 19 s on 4 vCPUs (Intel Xeon).", "r²SCAN single point, 4 runs (14 atoms): from 12 s (50 k-points) to 24 s (162 k-points) on 4 vCPUs (AMD EPYC), summing to 76 s.", "r²SCAN single point, 2 runs (14 atoms, 200 k-points): 8 to 11 s each on 16 vCPUs (AMD EPYC).", "r²SCAN relaxation, 2 runs (14 atoms): 7 s (50 k-points, 4 steps) and 16 s (81 k-points, 8 steps) on 16 vCPUs (AMD EPYC).", "r²SCAN single point with band energies, 3 runs (14 atoms, 98 k-points): from 10 s (bands at 39 k-points) to 16 s (bands at 90 k-points) on 16 vCPUs (AMD EPYC), summing to 39 s.", "r²SCAN single point with band energies (14 atoms, 98 k-points, bands at 14 k-points): 24 s on 4 vCPUs (AMD EPYC).", "r²SCAN+SOC single point with band energies, 2 runs (14 atoms, 50 k-points): 14 s (bands at 8 k-points) and 18 s (with a search for the band edges over many further k-points) on 16 vCPUs (AMD EPYC).", "Together these used 38 vCPU-minutes."]}}